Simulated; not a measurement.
{"formula": "C9H13Cl2CuN3", "space_group": "P-1", "property": "orbital make-up of the electronic states", "method": {"name": "r²SCAN+rVV10, with Löwdin's projections of the states", "program": "our DFT code", "known_error": "In our tests on 61 crystals, our DFT code and VASP agreed within 0.05 eV on a centre and 1 point on a share nine times in ten, but another choice of orbitals often changes a share by 10 to 60% of itself, and typically moves a centre by 0.1 eV, or by 0.3 for an early metal's d and 0.7 for a metal's p."}, "notes": ["Our DFT code projects the states on free atoms' orbitals, made orthogonal by Löwdin's method, and our own script averages over energy, so counts and shares are approximate.", "A shell's centre is the mean energy of the middle 80% of its filled states, over all its element's atoms, and its marks are the means around their 10% and 90% points. Its count includes its share of the bonds, so a formally empty shell has one too.", "What a shell has below the lowest energy that is counted, as in the 2s bands of N, O and F, is left out, so its count can be short.", "Energies are from the valence-band top, and states are counted down to −12 eV. A shell may have gaps between its marks, so its centre is a mean and needn't be a level. Weight in a distant band can pull a mark far out, and the centre too.", "The shares of the highest filled and the lowest empty state are means over any states that are degenerate with them. Those within 0.3 eV can differ, since a flatter band nearby can outweigh that state.", "The rest of the states lies in shells that aren't named, such as most elements' outer s, or in no orbital, as between the atoms. Most metals' empty p shells aren't projected on, so their neighbours' counts and shares take in part of that weight.", "The remaining notes are on the crystal's structure and ground state.", "r²SCAN binds monovalent Cu in halides too weakly against divalent Cu and the metal, by 0.3 to 0.5 eV for each Cu atom in our tests against measurement. So it makes the real CuCl, CuBr and CuI unstable, and halides with less Cu too stable.", "Without a U, the gap in r²SCAN+rVV10 of a compound with moments on an open d shell can be several times too narrow.", "r²SCAN+rVV10 can choose the wrong magnetic order, or give one to a crystal that really has none."], "structure": {"cell": {"a": 7.243, "b": 8.565, "c": 9.321, "alpha": 80.96, "beta": 77.2, "gamma": 84.5}, "sites": [["N", "2i", 0.1068, 0.3154, 0.0387], ["N", "2i", 0.1286, 0.7159, 0.532], ["N", "2i", 0.1926, 0.7842, 0.7813], ["H", "2i", 0.0702, 0.8333, 0.2132], ["H", "2i", 0.0855, 0.8216, 0.4769], ["H", "2i", 0.1177, 0.6284, 0.472], ["H", "2i", 0.2293, 0.2667, 0.6229], ["H", "2i", 0.2748, 0.9894, 1.0104], ["H", "2i", 0.304, 0.9535, 0.6077], ["H", "2i", 0.3565, 0.4223, 0.0061], ["H", "2i", 0.3737, 0.8021, 0.0616], ["H", "2i", 0.3883, 0.6055, 0.5691], ["H", "2i", 0.4102, 0.7737, 0.4289], ["H", "2i", 0.4488, 0.397, 0.7372], ["H", "2i", 0.4592, 0.9035, 0.8796], ["H", "2i", 0.4806, 0.8227, 0.6763], ["Cu", "2i", 0.0303, 0.2982, 0.2616], ["C", "2i", 0.0135, 0.7537, 0.0208], ["C", "2i", 0.027, 0.2259, 0.8304], ["C", "2i", 0.195, 0.2798, 0.7401], ["C", "2i", 0.1869, 0.8067, 0.915], ["C", "2i", 0.2666, 0.3676, 0.9519], ["C", "2i", 0.3161, 0.3523, 0.8016], ["C", "2i", 0.3336, 0.8795, 0.9669], ["C", "2i", 0.3296, 0.7248, 0.5375], ["C", "2i", 0.3391, 0.8303, 0.6518], ["Cl", "2i", 0.2097, 0.0417, 0.3111], ["Cl", "2i", 0.2467, 0.4581, 0.2961]], "relaxed_in": "r²SCAN+rVV10", "starting_structure": "a measured one from the Crystallography Open Database"}, "values": {"filled_shells": {"N 2p": {"electrons_per_atom": 3.6, "centre_eV": -5.38, "lower_mark_eV": -9.1, "upper_mark_eV": -1.8}, "H 1s": {"electrons_per_atom": 0.6, "centre_eV": -6.02, "lower_mark_eV": -9.8, "upper_mark_eV": -3.3}, "Cu 3d": {"electrons_per_atom": 9.3, "centre_eV": -2.27, "lower_mark_eV": -4.1, "upper_mark_eV": -0.5}, "C 2p": {"electrons_per_atom": 2.7, "centre_eV": -5.63, "lower_mark_eV": -9.3, "upper_mark_eV": -2.5}, "Cl 3p": {"electrons_per_atom": 5.7, "centre_eV": -1.64, "lower_mark_eV": -3.2, "upper_mark_eV": -0.6}}, "shares_within_0.3_eV_of_the_valence_band_top_percent": {"Cu 3d": 37, "Cl 3p": 30, "N 2p": 20, "C 2p": 4, "H 1s": 2, "the rest": 6}, "shares_within_0.3_eV_of_the_conduction_band_bottom_percent": {"Cu 3d": 47, "N 2p": 25, "C 2p": 11, "Cl 3p": 8, "H 1s": 2, "the rest": 8}, "shares_of_the_highest_filled_state_percent": {"N 2p": 33, "Cu 3d": 30, "Cl 3p": 22, "C 2p": 5, "H 1s": 2, "the rest": 7}, "shares_of_the_lowest_empty_state_percent": {"Cu 3d": 53, "N 2p": 23, "Cl 3p": 8, "C 2p": 5, "H 1s": 2, "the rest": 9}}, "ground_state": {"method": "r²SCAN+rVV10", "program": "our DFT code", "energy_above_hull_meV_per_atom": 187, "magnetic_order": "antiferromagnetic"}, "notes_on_the_results": {"notes": ["The remaining notes are on the crystal's structure and ground state.", "Its volume ends 6% smaller than in the measured structure from which it began. The calculation leaves out thermal and zero-point expansion."]}, "run_times": {"this_property": ["Our DFT code, r²SCAN+rVV10 single point with density of states (56 atoms, 36 k-points, 392-point k-mesh for the density of states, spin-polarised): 17 min on 16 vCPUs (Intel Xeon)."]}}